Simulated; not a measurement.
{"formula": "Sc2ZrGa4", "space_group": "Immm", "property": "electric field gradients and quadrupole couplings", "method": {"name": "r²SCAN", "program": "dft", "known_error": "In our tests on 74 crystals, none a known magnet or with a U, 83 quadrupole couplings lay typically 10% from the measured ones, but small ones can be far off, and in four salts with nearly degenerate d orbitals Fe's Mössbauer splittings were mostly 1.6 to 3 times too large."}, "notes": ["The gradients are for atoms at rest. Vzz is the tensor's principal value of largest size. A coupling is the size of eQVzz/h, for the isotope's tabulated quadrupole moment Q (Stone, IAEA, INDC(NDS)-0833, 2021). A site's number counts its element's sites in the structure's order.", "The gradients are those of the magnetic state, whose order, uneven filling of the orbitals or slight distortion can give a site a gradient or an asymmetry that the structure's symmetry forbids. Where it makes a site's atoms differ, the largest is given. An NQR line leaves out the hyperfine field of that order, which would split it."], "caution": "Some of these results are doubtful; see the notes after them.", "values": {"sites": {"Sc": {"Vzz_1e21_V_per_m2": -0.47, "asymmetry": 0.3, "isotope": "45Sc", "quadrupole_coupling_size_MHz": 2.51, "highest_NQR_line_MHz": 0.533}, "Zr": {"Vzz_1e21_V_per_m2": 0.86, "asymmetry": 0.59, "isotope": "91Zr", "quadrupole_coupling_size_MHz": 3.68, "highest_NQR_line_MHz": 1.04}, "Ga1": {"Vzz_1e21_V_per_m2": 1.17, "asymmetry": 0.7, "Vzz_axis": "along a", "isotope": "69Ga", "quadrupole_coupling_size_MHz": 4.82, "highest_NQR_line_MHz": 2.6}, "Ga2": {"Vzz_1e21_V_per_m2": 0.38, "asymmetry": 0.27, "Vzz_axis": "along b", "isotope": "69Ga", "quadrupole_coupling_size_MHz": 1.55, "highest_NQR_line_MHz": 0.785}}}, "structure": {"cell": {"a": 3.825, "b": 3.96, "c": 17.481}, "sites": [["Sc", "4i", 0, 0, 0.3122], ["Zr", "2b", 0, 0.5, 0.5], ["Ga", "4i", 0, 0, 0.148], ["Ga", "4j", 0.5, 0, 0.4329]], "relaxed_in": "r²SCAN", "starting_structure": "a calculated one from the Alexandria database"}, "ground_state": {"method": "r²SCAN", "program": "dft", "energy_above_hull_meV_per_atom": 44, "magnetic_order": "antiferromagnetic", "kind_of_order_is_decided_in_this_method": false}, "notes_on_the_results": {"notes": ["At Ga2, a coarser mesh of k-points changes the gradient by 6%.", "By Löwdin's projections, Ga1's p orbital along the axis of Vzz holds 0.90 electrons, and the two across it 0.86 each on average; Ga2's p orbital along the axis of Vzz holds 0.80 electrons, and the two across it 0.85 each on average. These counts move charge from anions to cations, so they compare only between sites with like neighbours, and to about 0.03 electron. In our tests an imbalance of under 0.2 electron followed the gradient poorly.", "At Sc and Zr, a coarser mesh of k-points may change the gradient by up to a quarter, or by 0.04 × 10²¹ V/m² where it is small.", "The remaining notes are on the crystal's structure and ground state.", "The magnetic order is undecided, since the lowest states are too close to rank with confidence. DFT often gives a metal weak moments that the real one lacks, so this one's may not be real."]}, "run_times": {"this_property": ["r²SCAN single point with electric field gradients, 2 runs (14 atoms, spin-polarised): 27 s (324 k-points) and 48 s (756 k-points) on 16 vCPUs (AMD EPYC).", "r²SCAN single point (14 atoms, 360 k-points, spin-polarised): 47 s on 16 vCPUs (AMD EPYC).", "Together these used 33 vCPU-minutes."]}}